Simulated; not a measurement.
{"formula": "Hf3SnN2", "space_group": "P6_3/mmc", "property": "band gap", "method": {"name": "HSE06, without phonons or spin–orbit coupling, but for the values that name the coupling", "program": "dft", "known_error": "In our tests HSE06 closed several narrow gaps, of up to 0.3 eV, and an optical one of 0.75 eV. A zero can also be false where the real crystal has a lower symmetry."}, "notes": ["The calculation keeps the crystal's symmetry, so it could miss a gap that needs orbitals or charges to order, or atoms to pair."], "structure": {"cell": {"a": 3.194, "c": 20.171}, "sites": [["Hf", "2a", 0, 0, 0], ["Hf", "4f", "1/3", "2/3", 0.1307], ["Sn", "2b", 0, 0, 0.25], ["N", "4f", "1/3", "2/3", 0.5629]], "relaxed_in": "r²SCAN", "starting_structure": "a calculated one from the Open Quantum Materials Database"}, "values": {"band_gap_eV": 0.0, "band_gap_with_spin_orbit_eV": 0.0}, "ground_state": {"method": "r²SCAN", "program": "dft", "energy_above_hull_meV_per_atom": 52, "band_gap_eV": 0.0, "band_gap_with_spin_orbit_eV": 0.0, "magnetic_order": "none"}, "notes_on_the_results": {"notes": ["When HSE06 is made self-consistent with spin–orbit coupling, there is still no gap."]}, "run_times": {"this_property": ["HSE06 single point with band energies (12 atoms, 162 k-points, bands at 6 k-points): 57 s on 16 vCPUs (AMD EPYC).", "r²SCAN+SOC single point with band energies (12 atoms, 242 k-points, with a search for the band edges over many further k-points): 15 s on 16 vCPUs (AMD EPYC).", "HSE06+SOC single point with band energies (12 atoms, 162 k-points, bands at 3 k-points): 6.8 min on 32 vCPUs (AMD EPYC).", "Together these used 3.9 vCPU-hours."]}}